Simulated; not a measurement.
{"formula": "NaSiP", "space_group": "Cmcm", "property": "relaxed structure and formation energy", "method": {"name": "r²SCAN", "program": "dft", "known_error": "On compounds other than oxides and halides in our tests, it missed measured formation enthalpies by 0.06 eV per atom and volumes by 1.6% on average. Its competing phases and elements may have used any of our builds. Put on one zero, their energies agreed within 0.13 meV per atom in nine of ten, but about one magnetic run in fifty ended in another state."}, "notes": ["A learned potential took the relaxation's first steps, and DFT finished it. No distortion of lower symmetry was looked for, except any that an order of spins or orbitals brings, so the crystal may be unstable against one.", "The hull is built from a list of measured and predicted phases of these elements, in the same method. Most of those were relaxed by a learned potential and then loosely by DFT, which in a few left the potential's cell as it was.", "The formation energy is relative to bcc Na, diamond Si and black P (measured enthalpies usually start from red P or else from white P, which lies higher)."], "caution": "Some of these results are doubtful; see the notes after them.", "structure": {"cell": {"a": 3.519, "b": 15.875, "c": 4.297}, "sites": [["Na", "4c", 0, 0.1815, 0.25], ["Si", "4c", 0, 0.9607, 0.25], ["P", "4c", 0, 0.3714, 0.25]], "relaxed_in": "r²SCAN", "before_relaxation": {"source": "a calculated one from the Alexandria database", "space_group": "Cmcm", "cell": {"a": 3.529, "b": 16.006, "c": 4.333}, "sites": [["Na", "4c", 0, 0.1812, 0.25], ["Si", "4c", 0, 0.9613, 0.25], ["P", "4c", 0, 0.3719, 0.25]]}}, "values": {"formation_energy_eV_per_atom": -0.394, "energy_above_hull_meV_per_atom": 43, "cohesive_energy_eV_per_atom": 3.44, "band_gap_eV": 0.0, "states_at_fermi_level_per_eV_per_atom": 0.05, "unenhanced_sommerfeld_coefficient_mJ_per_K2_per_mol_of_atoms": 0.12, "density_g_per_cm3": 2.27, "volume_Å3_per_atom": 20.0, "magnetic_order": "none", "dimensions_of_bonding": 3, "is_polar": false, "nearest_neighbours_Å": {"Si–P": 2.26, "Na–P": 2.9}, "neighbours": {"Na": "5 P (4 at 2.90 and 1 at 3.01 Å) [NaP₅ square pyramid]", "Si": "2 P at 2.26 Å and 2 Si at 2.48 Å", "P": "2 Si at 2.26 Å (102° apart) and 5 Na (4 at 2.90 and 1 at 3.01 Å)"}, "shortest_distances_of_other_pairs_Å": {"Na–Si": 3.12, "Na–Na": 3.52}, "lowest_mixture_of_other_formulas": [{"formula": "Na2SiP2", "space_group": "Ibam", "share_of_atoms": 0.833, "formation_energy_eV_per_atom": -0.525, "structure_is_by_analogy": true}, {"formula": "Si", "share_of_atoms": 0.167}], "energy_above_that_mixture_meV_per_atom": 43}, "notes_on_the_results": {"notes": ["The states at the Fermi level are averaged over about 0.1 eV. Its bands overlap so little that this average may be what gives it most of them, so they and the Sommerfeld coefficient are only rough.", "Through its 5 P, Na shares edges with 8 Na, and corners with 4 Na (Na–P–Na 146°). That count leaves out Si.", "Another structure of this formula, one built by analogy with a form of NaSnP, in space group P6_3mc, lies 55 meV per atom above the crystal.", "No moments survive from a start with parallel spins.", "It has no gap, as the valence and conduction bands overlap, by at least 0.04 eV.", "Its bands, in r²SCAN, touch or overlap only slightly, and that functional can close a real gap."]}, "run_times": {"relaxation_and_ground_state": ["The learned potential PET-MAD, first guess at the structure, which DFT may not use (6 atoms): 10 s on 4 vCPUs (AMD EPYC).", "r²SCAN single point, 4 runs (6 atoms): from 6 s (280 k-points, light settings) to 14 s (900 k-points) on 4 vCPUs (Intel Xeon), summing to 39 s.", "r²SCAN relaxation (6 atoms, 336 k-points, 6 steps): 12 s on 4 vCPUs (Intel Xeon).", "r²SCAN single point with band energies, 2 runs (6 atoms, 384 k-points): 9 s (bands at 321 k-points) and 15 s (bands at 1,081 k-points) on 16 vCPUs (Intel Xeon).", "r²SCAN single point with band energies, 2 runs (6 atoms, 384 k-points): 9 s (bands at 44 k-points) and 9 s (bands at 30 k-points) on 4 vCPUs (Intel Xeon).", "Together these used 12 vCPU-minutes."]}}